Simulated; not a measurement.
{"formula": "Y2Cr3Si4", "space_group": "P2_1/c", "property": "altermagnetism and spin splitting", "method": {"name": "r²SCAN", "program": "The DFT code and BoltzTraP2 26.3.1", "known_error": "Its classing of a given order agreed with a second analysis for all 137 antiferromagnets in our tests, and r²SCAN overstated the largest splitting by 40% in the one metal that we set against photoemission (Yang et al., arXiv:2405.12575)."}, "notes": ["The remaining notes are on the crystal's structure and ground state.", "r²SCAN puts the magnetic metals Cr, Fe and Co too low in energy beside many of their compounds, so one that has been made can seem unstable, most of all where that element is among its competing phases.", "A non-collinear magnetic order, of which none was calculated, may be lower.", "r²SCAN can give a metal moments that are too large, or that the real one lacks, and can choose the wrong order.", "r²SCAN's large moments on Cr made several metals' volumes over 5% too large in our tests."], "caution": "The crystal's structure or ground state is in some doubt; see the notes after the results.", "values": {"is_altermagnet": true, "largest_spin_moment_within_a_sphere_μB": 2.93, "wave_type": "d", "mean_splitting_in_the_top_1_eV_of_filled_states_eV": 0.046, "mean_splitting_in_the_bottom_1_eV_of_empty_states_eV": 0.045, "largest_splitting_in_those_filled_states_eV": 0.235, "largest_spin_polarisation_of_a_current_percent": 20, "is_clearly_below_other_sorts_of_order": null, "best_other_order_less_best_altermagnet_meV_per_magnetic_atom": 8.8}, "structure": {"cell": {"a": 6.853, "b": 6.898, "c": 6.794, "beta": 109.49}, "sites": [["Y", "4e", 0.31, 0.1704, 0.436], ["Cr", "2a", 0, 0, 0], ["Cr", "4e", 0.2487, 0.6594, 0.25], ["Si", "4e", 0.0085, 0.6306, 0.8743], ["Si", "4e", 0.4083, 0.5491, 0.6264]], "relaxed_in": "r²SCAN", "starting_structure": "a guess, made by putting other elements into another crystal's structure, and relaxing or resizing it with learned potentials"}, "ground_state": {"method": "r²SCAN", "program": "dft", "energy_above_hull_meV_per_atom": 123, "magnetic_order": "antiferromagnetic"}, "notes_on_the_results": {"notes": ["In the calculated order, spins are opposed in half of the Cr1–Cr2 pairs at 2.99 Å and in half at 3.06 Å. An element's sites are numbered as they come in the structure. The real crystal's pattern can be another.", "It is an altermagnet, of d-wave type. No translation or inversion takes one spin's atoms to the other's, but a twofold screw rotation does. So the two spins' bands are split, with a sign that changes across two surfaces through Γ. Of the orders that were searched, the best that isn't an altermagnet lies 8.8 meV per Cr higher. An order that alternates from cell to cell is no altermagnet. For each of the 7 distinct ways to double the cell, the one that is most like this order was also run, with no atom moved from this order's own relaxed structure. The lowest of those, which alternates across the (100) planes, lies 37 meV per Cr higher. The energy that is given for the best other order counts the lowest of the doubled cells too.", "The splittings leave out spin–orbit coupling, and are between each band and the same band of the other spin at its k-point. A mean splitting is over a mesh of 251 k-points that is skewed to keep off the planes where symmetry allows no splitting. The largest splitting found in the top 1 eV of the filled states is 0.23 eV, between −0.46 and −0.22 eV from the Fermi level, at a point near k = (0.26, 0.16, 0.17). Bands are paired in order of energy, which understates a splitting where they cross. By BoltzTraP2, at 300 K and with one relaxation time for both spins, a current is polarised by up to 20%, one way roughly along [1 1 0] and the other way roughly along [1 −1 0]. Here k is in the reciprocal axes of the conventional cell.", "The remaining notes are on the crystal's structure and ground state.", "In its magnetic order, a distortion shifts atoms by up to 0.07 Å, which is averaged out in the structure that is given."]}, "run_times": {"this_property": ["r²SCAN single point with band energies (18 atoms, 300 k-points, bands at 125 k-points, spin-polarised): 2.5 min on 16 vCPUs (Intel Xeon).", "BoltzTraP2, band interpolation and Boltzmann transport for one spin (18 atoms, 8 bands, 326 irreducible k-points): 3 s on 16 vCPUs (AMD EPYC).", "r²SCAN single point, 8 runs (spin-polarised): from 68 s to 3.1 min (both of those: 36 atoms, 96 k-points) on 16 vCPUs, summing to 13 min.", "Together these used 4.2 vCPU-hours."]}}